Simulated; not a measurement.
{"formula": "CrAu8Zn2", "space_group": "C2/m", "property": "Bader charges", "method": {"name": "r²SCAN, with Bader's analysis of the density", "program": "our DFT code", "known_error": "In our tests on over 100 crystals, our DFT code's and VASP's mean charges of an element differed by 0.01 e in the median, and by about 0.3 e at most, in perchlorates, where our DFT code's match a calculation with all the electrons."}, "notes": ["Sites are numbered by element in the order of the structure's list, and are given only where an element's atoms differ by 0.05 e or more.", "A Bader charge is not an oxidation state: in a salt it's usually smaller, and in an alloy it also counts how the atoms share the space.", "Our own script averages the atoms' charges, and gives any maximum of the density on a bond between two like atoms of a non-metal or metalloid to those atoms.", "Electrons between the atoms, as in an electride, count as an atom's unless the density has a maximum there.", "The values leave out spin–orbit coupling.", "The remaining notes are on the crystal's structure and ground state.", "r²SCAN puts the magnetic metals Cr, Fe and Co too low in energy beside many of their compounds, so one that has been made can seem unstable, most of all where that element is among its competing phases.", "r²SCAN can give a metal moments that are too large, or that the real one lacks, and can choose the wrong order."], "caution": "The crystal's structure or ground state is in some doubt; see the notes after the results.", "values": {"mean_charges_e": {"Cr": 1.02, "Au": -0.3, "Zn": 0.68}, "charges_of_unlike_sites_e": {"Au1": -0.31, "Au2": -0.28, "Au3": -0.34, "Au4": -0.25}, "mean_basin_volumes_Å3": {"Cr": 11.3, "Au": 18.7, "Zn": 11.2}}, "structure": {"cell": {"a": 14.447, "b": 4.075, "c": 6.597, "beta": 108.91}, "sites": [["Cr", "2a", 0, 0, 0], ["Au", "4i", 0.1033, 0, 0.4593], ["Au", "4i", 0.178, 0, 0.9196], ["Au", "4i", 0.354, 0, 0.7947], ["Au", "4i", 0.4584, 0, 0.2691], ["Zn", "4i", 0.2794, 0, 0.3469]], "relaxed_in": "r²SCAN", "starting_structure": "a calculated one from the Alexandria database"}, "ground_state": {"method": "r²SCAN", "program": "our DFT code", "energy_above_hull_meV_per_atom": 14, "magnetic_order": "ferromagnetic", "kind_of_order_is_decided_in_this_method": false}, "notes_on_the_results": {"notes": ["The remaining notes are on the crystal's structure and ground state.", "The magnetic order is undecided, since the lowest states are too close to rank with confidence."]}, "run_times": {"this_property": ["Our DFT code, r²SCAN single point with Bader charges (11 atoms, 512 k-points, spin-polarised): 84 s on 16 vCPUs (Intel Xeon)."]}}